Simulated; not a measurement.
{"formula": "Ir2AuIn4", "space_group": "R-3m", "property": "electric field gradients and quadrupole couplings", "method": {"name": "r²SCAN", "program": "dft", "known_error": "These runs use's own PAW data, which differ from the ground state's."}, "notes": ["The gradients are for atoms at rest. Vzz is the tensor's principal value of largest size. A coupling is the size of eQVzz/h, for the isotope's tabulated quadrupole moment Q (Stone, IAEA, INDC(NDS)-0833, 2021). A site's number counts its element's sites in the structure's order.", "Spin–orbit coupling is left out, which can move the gradients at and beside Ir, Au and In. In our tests it moved some heavy elements' by next to nothing, and Bi's in Bi₂Se₃ by over half.", "At Ir, In1 and In2, a coarser mesh of k-points may change the gradient by up to a quarter, or by 0.04 × 10²¹ V/m² where it is small."], "values": {"sites": {"Ir": {"Vzz_1e21_V_per_m2": -21.6, "asymmetry": 0.0, "isotope": "191Ir", "quadrupole_coupling_size_MHz": 425, "highest_NQR_line_MHz": 213}, "Au": {"Vzz_1e21_V_per_m2": -45.5, "asymmetry": 0.0, "Vzz_axis": "along c (towards a neighbouring Ir)", "isotope": "197Au", "quadrupole_coupling_size_MHz": 602, "highest_NQR_line_MHz": 301}, "In1": {"Vzz_1e21_V_per_m2": -4.17, "asymmetry": 0.0, "isotope": "115In", "quadrupole_coupling_size_MHz": 77.9, "highest_NQR_line_MHz": 13.0}, "In2": {"Vzz_1e21_V_per_m2": 12.2, "asymmetry": 0.0, "isotope": "115In", "quadrupole_coupling_size_MHz": 227, "highest_NQR_line_MHz": 37.8}}}, "structure": {"cell": {"a": 4.283, "c": 28.35}, "sites": [["Ir", "6c", 0, 0, 0.0969], ["Au", "3a", 0, 0, 0], ["In", "6c", 0, 0, 0.1963], ["In", "6c", 0, 0, 0.39]], "relaxed_in": "r²SCAN", "starting_structure": "a calculated one from the Alexandria database"}, "ground_state": {"method": "r²SCAN", "program": "dft", "energy_above_hull_meV_per_atom": 61, "magnetic_order": "none"}, "notes_on_the_results": {"notes": ["By Löwdin's projections in the DFT code, Au's d orbitals hold 9.65 electrons, and dxy + dx²−y² − (dxz + dyz)/2 − dz² is +0.06, with z along the axis of Vzz. These counts move charge from anions to cations, so they compare only between sites with like neighbours, and to about 0.03 electron. A positive imbalance makes Vzz more positive, but uneven p orbitals, which aren't counted, often outweigh it.", "The gradient at Au is less sure than the known error says. Those of linear gold(I) were 11 to 38% too small, and those of square-planar gold(III) up to 1.9 mm/s off, most of all where the measured one is near zero.", "The gradient at Ir is less sure than the known error says."]}, "run_times": {"this_property": ["r²SCAN single point with electric field gradients (7 atoms, 3,200 k-points): 76 s on 4 vCPUs (Intel Xeon).", "r²SCAN single point with electric field gradients on a coarser k-mesh as a check (7 atoms, 1,350 k-points): 40 s on 4 vCPUs (Intel Xeon).", "r²SCAN single point (7 atoms, 722 k-points): 21 s on 4 vCPUs (AMD EPYC).", "Together these used 9.1 vCPU-minutes."]}}